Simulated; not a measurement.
{"formula": "Ce5Ta2O12", "space_group": "C2/m", "property": "refractive index and optical absorption", "method": {"name": "r²SCAN+U by independent particles, moved to HSE06's gap, without excitons, local fields, phonons or spin–orbit coupling", "program": "dft", "known_error": "We have no test on magnets, and in our tests on 54 other crystals with direct gaps over 1.2 eV, it missed the refractive index measured below the gap by 3% on average."}, "notes": ["Spin–orbit coupling, which is left out, splits a partly filled f shell, and may change the gap and this spectrum markedly.", "The onsets share the error of HSE06's gap. We have no test on such magnets, and in our tests on 44 magnetic insulators of 3d metals HSE06 missed the measured gap by 0.7 eV on average.", "The remaining notes are on the crystal's structure and ground state.", "In our tests on UO₂, CeO₂ and CeF₃, the gap in r²SCAN+U was about 1 to 3 eV too narrow (against the measured gaps in Chen and Kaltsoyannis, J. Phys. Chem. C 126, 11426, 2022; Lukens et al., Chemical Science, 2023; and Itoh et al., Journal of Luminescence, 2009).", "r²SCAN+U can choose the wrong magnetic order, or give one to a crystal that really has none."], "caution": "Some of these results are doubtful; see the notes after them.", "values": {"refractive_index_at_long_wavelengths": 2.17, "electronic_permittivity": 4.74, "refractive_index_at_589_nm": 1.7, "refractive_index_at_589_nm_by_polarisation": {"at 3° from b": 0.82, "at 12° from c": 2.1, "at 30° from a": 2.18}, "birefringence_at_long_wavelengths": 0.316, "birefringence_at_589_nm": 1.357, "abbe_number": null, "onset_of_direct_absorption_at_1_per_μm_eV": 1.72, "onset_above_band_gap_eV": 0.22, "onset_of_direct_absorption_at_10_per_μm_eV": 1.85, "direct_absorption_at_589_nm_per_μm": 8.4, "efficiency_of_an_ideal_solar_cell_0.5_μm_thick_by_direct_absorption_percent": 21.7}, "structure": {"cell": {"a": 12.879, "b": 6.076, "c": 7.749, "beta": 107.39}, "sites": [["Ce", "2a", 0, 0, 0], ["Ce", "4i", 0.3074, 0, 0.1399], ["Ce", "4i", 0.3088, 0, 0.6708], ["Ta", "4h", 0, 0.2347, 0.5], ["O", "4i", -0.0007, 0, 0.3136], ["O", "4i", 0.4991, 0, 0.675], ["O", "8j", 0.1554, 0.2504, 0.0775], ["O", "8j", 0.1587, 0.2617, 0.5789]], "relaxed_in": "r²SCAN+U (U = 1 eV on Ce)", "starting_structure": "a calculated one from the Alexandria database"}, "ground_state": {"method": "r²SCAN+U", "program": "dft", "energy_above_hull_meV_per_atom": 44, "magnetic_order": "antiferromagnetic"}, "notes_on_the_results": {"notes": ["Every transition is moved up by 0.95 eV, which makes the least direct gap 1.66 eV, as in HSE06. The band gap in HSE06 is 1.50 eV, and without phonons nothing is absorbed between the two.", "The transition across r²SCAN+U's least direct gap is forbidden or nearly so: its Kane energy 2|p|²/m is under 0.01 eV. No transition at that point up to 3.0 eV higher has a mean Kane energy of 1 eV.", "Some polarisation reaches 1 per μm at 1.67 eV, and at 2.68 eV all of them do, a spread of 1.01 eV. The first polarisation lies at 22° from b and the last at 30° from c, 73° apart. In between, the strongest absorption falls back to 0.45 per μm, at 2.23 eV.", "Up to 9 eV, the mean ε₂, smoothed by 0.1 eV, has peaks of 3.2 at 1.9 eV, 2.0 at 3.3 eV and 5.0 at 7.3 eV.", "Light of 589 nm lies above the direct gap, so the index there is the real part of a complex one, which we haven't tested and which can change fast with the wavelength. The mean index doesn't rise from 656 nm to 486, where it is 2.61 and 2.15, so it has no Abbe number.", "The mean indices, the absorption, its onsets and the efficiency are from n and k averaged over the three principal polarisations, whose permittivities are the eigenvalues of the complex tensor. The electronic permittivity is the mean of those eigenvalues in the static limit, and so needn't be the mean index squared. At 589 nm the three polarisations have indices of 0.82, 2.10 and 2.17, and coefficients 4πk/λ of 24, 0.26 and 0.36 per μm. The onsets that are given for single polarisations are for linear ones, which needn't be these. Where the polarisations differ much, a real film or powder can be far from their mean, depending on its grains' size and orientation. Strong transitions at lower photon energies push at least one polarisation's ε₁ near or below zero there. Local fields and those transitions' lifetimes would move and weaken that resonance, so the values at this wavelength are only rough.", "Sunlight (AM1.5G) offers 28.8 mA/cm² above the band gap of 1.50 eV, of which a film 500 nm thick on a mirror, with no reflection at its front, absorbs 19.7 by direct transitions. With only the radiative loss of a perfect absorber with that gap, a film's efficiency would be 21.7%. That is as uncertain as the absorption near the edge.", "The shift exceeds the gap that it corrects, so the strength of the absorption near the edge is uncertain. Where that absorption is strong, the index is uncertain too, even at long wavelengths. In a magnet one shift for all transitions is crude, and those within an ion's own shell, which colour many such crystals, are missing. r²SCAN+U misplaces the f levels of Ce, so the transitions from or to them are unreliable.", "HSE06 can hold up moments and open a false gap in a compound of a 4d or 5d metal that is really a metal, as many ruthenates and molybdates are."]}, "run_times": {"this_property": ["HSE06 single point with band energies, with its SCF unconverged, 2 runs (38 atoms, 18 k-points, bands at 6 k-points, spin-polarised): 5.9 to 9.8 min each on 32 vCPUs (Intel Xeon).", "PBEsol+U single point, with its SCF unconverged (38 atoms, 4 k-points, spin-polarised): 16 min on 4 vCPUs (Intel Xeon).", "PBEsol+U single point, 2 runs (38 atoms, 4 k-points, spin-polarised): 46 s to 13 min each on 4 vCPUs (Intel Xeon).", "PBEsol+U search for the lowest filling of the orbitals (38 atoms, 4 k-points, spin-polarised, light settings): 16 min on 4 vCPUs (Intel Xeon).", "HSE06 single point with band energies (38 atoms, 18 k-points, bands at 6 k-points, spin-polarised): 29 min on 32 vCPUs (Intel Xeon).", "r²SCAN+U single point with independent-particle optics, 2 runs (38 atoms, 90 k-points, spin-polarised): 5.4 min (1 k-point for the optics, 190 empty bands) and 3.8 h (260 empty bands, k·p interpolation between the k-points) on 16 vCPUs (Intel Xeon).", "Together these used 89 vCPU-hours."]}}